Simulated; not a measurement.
{"formula": "La2CrC2", "space_group": "P4_2/mnm", "property": "electric field gradients and quadrupole couplings", "method": {"name": "r²SCAN", "program": "dft", "known_error": "In our tests on 74 crystals, none a known magnet or with a U, 83 quadrupole couplings lay typically 10% from the measured ones, but small ones can be far off, and in four salts with nearly degenerate d orbitals Fe's Mössbauer splittings were mostly 1.6 to 3 times too large."}, "notes": ["The gradients are for atoms at rest. Vzz is the tensor's principal value of largest size. A coupling is the size of eQVzz/h, for the isotope's tabulated quadrupole moment Q (Stone, IAEA, INDC(NDS)-0833, 2021). A site's number counts its element's sites in the structure's order.", "The gradients are those of the magnetic state, whose order, uneven filling of the orbitals or slight distortion can give a site a gradient or an asymmetry that the structure's symmetry forbids. Where it makes a site's atoms differ, the largest is given. An NQR line leaves out the hyperfine field of that order, which would split it.", "The remaining notes are on the crystal's structure and ground state.", "r²SCAN puts the magnetic metals Cr, Fe and Co too low in energy beside many of their compounds, so one that has been made can seem unstable, most of all where that element is among its competing phases.", "r²SCAN can give a metal moments that are too large, or that the real one lacks, and can choose the wrong order."], "caution": "Some of these results are doubtful; see the notes after them.", "structure": {"cell": {"a": 5.642, "c": 10.706}, "sites": [["La", "8j", 0.193, 0.193, 0.3445], ["Cr", "4f", 0.1726, 0.1726, 0], ["C", "4c", 0, 0.5, 0], ["C", "4e", 0, 0, 0.1311]], "relaxed_in": "r²SCAN", "starting_structure": "a guess, made by putting other elements into a known structure and scaling its cell"}, "values": {"sites": {"La": {"Vzz_1e21_V_per_m2": -18.8, "asymmetry": 0.47, "Vzz_axis": "towards a neighbouring C", "isotope": "139La", "quadrupole_coupling_size_MHz": 93.7, "highest_NQR_line_MHz": 19.6}, "Cr": {"Vzz_1e21_V_per_m2": -2.72, "asymmetry": 0.15, "isotope": "53Cr", "quadrupole_coupling_size_MHz": 9.86, "highest_NQR_line_MHz": 4.95}, "C1": {"Vzz_1e21_V_per_m2": -2.02, "asymmetry": 0.56}, "C2": {"Vzz_1e21_V_per_m2": 0.64, "asymmetry": 0.18}}}, "ground_state": {"method": "r²SCAN", "program": "dft", "energy_above_hull_meV_per_atom": 137, "magnetic_order": "ferromagnetic"}, "notes_on_the_results": {"notes": ["At Cr, C1 and C2, a coarser mesh of k-points may change the gradient by up to a quarter, or by 0.04 × 10²¹ V/m² where it is small."]}, "run_times": {"this_property": ["r²SCAN single point with electric field gradients, 2 runs (20 atoms, spin-polarised): 48 s (294 k-points) and 74 s (512 k-points) on 16 vCPUs (AMD EPYC)."]}}